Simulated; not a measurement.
{"formula": "Au12Ge", "space_group": "Im-3", "property": "Bader charges", "method": {"name": "r²SCAN, with Bader's analysis of the density", "program": "our DFT code", "known_error": "In our tests on over 100 crystals, our DFT code's and VASP's mean charges of an element differed by 0.01 e in the median, and by about 0.3 e at most, in perchlorates, where our DFT code's match a calculation with all the electrons."}, "notes": ["A Bader charge is not an oxidation state: in a salt it's usually smaller, and in an alloy it also counts how the atoms share the space.", "Our own script averages the atoms' charges, and gives any maximum of the density on a bond between two like atoms of a non-metal or metalloid to those atoms.", "Electrons between the atoms, as in an electride, count as an atom's unless the density has a maximum there.", "The values leave out spin–orbit coupling."], "values": {"mean_charges_e": {"Au": -0.05, "Ge": 0.59}, "mean_basin_volumes_Å3": {"Au": 18.3, "Ge": 13.1}}, "structure": {"cell": {"a": 7.749}, "sites": [["Au", "24g", 0, 0.1839, 0.3134], ["Ge", "2a", 0, 0, 0]], "relaxed_in": "r²SCAN", "starting_structure": "a calculated one from the Alexandria database"}, "ground_state": {"method": "r²SCAN", "program": "our DFT code", "energy_above_hull_meV_per_atom": 81, "magnetic_order": "none"}, "run_times": {"this_property": ["Our DFT code, r²SCAN single point with Bader charges (13 atoms, 8×8×8 k-mesh): 52 s on 4 vCPUs (Intel Xeon)."]}}